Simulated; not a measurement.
{"formula": "C10H9ClO2", "space_group": "P-1", "property": "electric field gradients and quadrupole couplings", "method": {"name": "r²SCAN+rVV10", "program": "dft", "known_error": "In our tests on 74 crystals, 83 quadrupole couplings of various elements lay typically 10% from the measured ones, and within 25% four times in five, though small ones can be far off."}, "notes": ["The gradients are for atoms at rest. Vzz is the tensor's principal value of largest size. A coupling is the size of eQVzz/h, for the isotope's tabulated quadrupole moment Q (Stone, IAEA, INDC(NDS)-0833, 2021). A site's number counts its element's sites in the structure's order.", "Our tests had no ²H. Where water or a CH₃, NH₃ or NH₄ group turns, a measured coupling is an average, and can be far smaller.", "The remaining notes are on the crystal's structure and ground state.", "In a crystal of molecules, the gap in r²SCAN+rVV10 was typically 35 to 45% narrower than by G₀W₀ in our tests."], "caution": "Some of these results are doubtful; see the notes after them.", "values": {"sites": {"C1": {"Vzz_1e21_V_per_m2": 2.74, "asymmetry": 0.3}, "C2": {"Vzz_1e21_V_per_m2": 2.52, "asymmetry": 0.24}, "C3": {"Vzz_1e21_V_per_m2": -3.71, "asymmetry": 0.58}, "C4": {"Vzz_1e21_V_per_m2": 2.93, "asymmetry": 0.07}, "C5": {"Vzz_1e21_V_per_m2": 3.07, "asymmetry": 0.07}, "C6": {"Vzz_1e21_V_per_m2": 3.62, "asymmetry": 0.92}, "C7": {"Vzz_1e21_V_per_m2": 2.48, "asymmetry": 0.3}, "C8": {"Vzz_1e21_V_per_m2": 2.01, "asymmetry": 0.85}, "C9": {"Vzz_1e21_V_per_m2": 1.1, "asymmetry": 0.49}, "C10": {"Vzz_1e21_V_per_m2": 3.48, "asymmetry": 0.27}, "H1": {"Vzz_1e21_V_per_m2": 2.78, "asymmetry": 0.07, "isotope": "2H", "quadrupole_coupling_size_MHz": 0.192, "highest_NQR_line_MHz": 0.147}, "H2": {"Vzz_1e21_V_per_m2": 2.87, "asymmetry": 0.06, "isotope": "2H", "quadrupole_coupling_size_MHz": 0.198, "highest_NQR_line_MHz": 0.152}, "H3": {"Vzz_1e21_V_per_m2": 2.26, "asymmetry": 0.16, "isotope": "2H", "quadrupole_coupling_size_MHz": 0.156, "highest_NQR_line_MHz": 0.123}, "H4": {"Vzz_1e21_V_per_m2": 2.88, "asymmetry": 0.06, "isotope": "2H", "quadrupole_coupling_size_MHz": 0.199, "highest_NQR_line_MHz": 0.152}, "H5": {"Vzz_1e21_V_per_m2": 2.83, "asymmetry": 0.07, "isotope": "2H", "quadrupole_coupling_size_MHz": 0.196, "highest_NQR_line_MHz": 0.15}, "H6": {"Vzz_1e21_V_per_m2": 2.8, "asymmetry": 0.03, "isotope": "2H", "quadrupole_coupling_size_MHz": 0.194, "highest_NQR_line_MHz": 0.147}, "H7": {"Vzz_1e21_V_per_m2": 2.8, "asymmetry": 0.06, "isotope": "2H", "quadrupole_coupling_size_MHz": 0.194, "highest_NQR_line_MHz": 0.148}, "H8": {"Vzz_1e21_V_per_m2": 2.74, "asymmetry": 0.03, "isotope": "2H", "quadrupole_coupling_size_MHz": 0.189, "highest_NQR_line_MHz": 0.143}, "H9": {"Vzz_1e21_V_per_m2": 2.82, "asymmetry": 0.03, "isotope": "2H", "quadrupole_coupling_size_MHz": 0.195, "highest_NQR_line_MHz": 0.148}, "O1": {"Vzz_1e21_V_per_m2": -13.5, "asymmetry": 0.37, "isotope": "17O", "quadrupole_coupling_size_MHz": 8.34, "highest_NQR_line_MHz": 2.44}, "O2": {"Vzz_1e21_V_per_m2": 12.6, "asymmetry": 0.21, "isotope": "17O", "quadrupole_coupling_size_MHz": 7.83, "highest_NQR_line_MHz": 2.33}, "Cl": {"Vzz_1e21_V_per_m2": 34.6, "asymmetry": 0.16, "Vzz_axis": "towards a neighbouring C", "isotope": "35Cl", "quadrupole_coupling_size_MHz": 68.3, "highest_NQR_line_MHz": 34.3}}}, "structure": {"cell": {"a": 7.175, "b": 7.712, "c": 8.919, "alpha": 113.67, "beta": 106.78, "gamma": 91.71}, "sites": [["C", "2i", 0.0186, 0.2609, 0.024], ["C", "2i", 0.0316, 0.6805, 0.7035], ["C", "2i", 0.0911, 0.6765, 0.8644], ["C", "2i", 0.1432, 0.2557, 0.3491], ["C", "2i", 0.1911, 0.1936, 0.0768], ["C", "2i", 0.241, 0.9009, 0.5317], ["C", "2i", 0.2591, 0.193, 0.2408], ["C", "2i", 0.4238, 0.8173, 0.5493], ["C", "2i", 0.4372, 0.6673, 0.3844], ["C", "2i", 0.4449, 0.127, 0.2896], ["H", "2i", 0.0319, 0.7374, 0.1021], ["H", "2i", 0.1222, 0.634, 0.6209], ["H", "2i", 0.1002, 0.0906, 0.6419], ["H", "2i", 0.1865, 0.2508, 0.4738], ["H", "2i", 0.2766, 0.143, -0.0102], ["H", "2i", 0.29, 0.5917, 0.2973], ["H", "2i", 0.485, 0.0265, 0.182], ["H", "2i", 0.5004, 0.7302, 0.3161], ["H", "2i", 0.4722, 0.4362, 0.5929], ["O", "2i", 0.1011, 0.8333, 0.3937], ["O", "2i", 0.234, 0.0497, 0.6697], ["Cl", "2i", 0.3102, 0.595, 0.9267]], "relaxed_in": "r²SCAN+rVV10", "starting_structure": "a measured one from the Crystallography Open Database"}, "ground_state": {"method": "r²SCAN+rVV10", "program": "dft", "energy_above_hull_meV_per_atom": 189, "magnetic_order": "none"}, "notes_on_the_results": {"notes": ["By Löwdin's projections, Cl's p orbital along the axis of Vzz holds 1.28 electrons, and the two across it 1.94 each on average. These counts move charge from anions to cations, so they compare only between sites with like neighbours, and to about 0.03 electron. In our tests such counts followed large changes of a gradient, but not always those of about 10%.", "Where the asymmetry is near 1, Vzz's sign and axis say little.", "The remaining notes are on the crystal's structure and ground state.", "Its volume ends 8% smaller and its cell's b ends 7% shorter than in the measured structure from which it began. The calculation leaves out thermal and zero-point expansion."]}, "run_times": {"this_property": ["r²SCAN+rVV10 single point with electric field gradients (44 atoms, 96 k-points): 16 s on 16 vCPUs (AMD EPYC).", "r²SCAN+rVV10 single point (44 atoms, 96 k-points): 35 s on 16 vCPUs (AMD EPYC).", "Together these used 14 vCPU-minutes."]}}